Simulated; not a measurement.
{"reaction": "[GaH2Et]2 → 2 GaH2Et", "what": "Splitting the dimer of ethyldihydridogallium, in the gas", "ligands": {"Et": "ethyl"}, "about": "Each species is calculated as one uncharged molecule in vacuum, in its lowest form found, whatever its form in a real solid, liquid or vapour. Molecules are chosen to fill series, and some have never been made.", "series": ["Splitting the dimer of MH2Et, in the gas", "Splitting the dimer of GaEtZ2, in the gas", "Splitting the dimer of GaH2Z, in the gas"], "method": {"program": "The DFT code, in Gaussian basis sets, with all electrons and scalar relativity (X2C).", "structures": "Shapes, conformers and spins were searched with the learned potential OrbMol-v2. The lowest few of each spin were then relaxed in PBE0-D3(BJ), which also gave the harmonic vibrations. That used x2c-TZVPPall on C and H, and the energies' basis on other atoms.", "energies": "Single points on those structures, each with a search for lower electronic states, in x2c-TZVPPall (quadruple zeta from K on) with added diffuse functions, and with no counterpoise correction. Open shells are unrestricted, and so is a singlet where that lowers it. Each species has the spin that is lowest in ωB97M-V, which is the main method. ωB97M(2) is a double hybrid.", "CCSD(T)": "On restricted Hartree–Fock orbitals, in x2c-TZVPPall, plus MP2's change on going to x2c-QZVPPall with added diffuse functions. Hf to Hg instead have cc-pwCVTZ-PP and cc-pwCVQZ-PP, with core potentials. The valence is correlated, with any shells just under it, and the rest is frozen. It isn't extrapolated to a complete basis.", "thermal_terms": "An ideal gas at 1 bar, of rigid rotors with PBE0-D3(BJ)'s unscaled harmonic vibrations. The entropy of modes under about 100 cm⁻¹ is damped by Grimme's formula. Only one conformer counts, so entropies and free energies of floppy molecules are rough. All the methods share these terms, and the spin–orbit shift.", "charges_and_bond_orders": "Intrinsic charges and spin populations come from the DFT code's own form of intrinsic atomic orbitals, and bond orders are Wiberg–Mayer indices in similar orbitals.", "spin_orbit_coupling": "Only degenerate radicals' first-order lowering is counted, from their PBE0 orbitals, or for a free atom from the DFT code's built-in PBE atom."}, "check_against_measurements": "This reaction counts as unchecked, as the check had too few cases like it. On 20 measured enthalpies of splitting dimers (halides of Li, Na, K, Al, Ga, In, Sn and Fe, and Al2Me6), ωB97M-V is off by a mean of 5 kJ/mol (3.1%), and passes the marks that were set beforehand.", "check_of_the_search": "Of 139 random reactions that were searched again, with 2.5 times the effort and other random starts, 0 of 263 species and 2 of 32 saddles came out over 4 kJ/mol lower. The largest fall in a barrier was 41 kJ/mol (13%). The reaction enthalpies moved by a mean of 0.1 kJ/mol (0.04%). That leaves out 1 whose repeat hadn't ended.", "products_less_reactants": {"enthalpy_at_298_K_kJ_per_mol": {"ωB97M-V": 99.5, "PBE0-D3(BJ)": 112.4, "r²SCAN-D4": 117.5, "ωB97M(2)": 105.8, "CCSD(T)": 109.9}, "agreement": "The 5 values agree on its sign. They span 18 kJ/mol, or 18% of ωB97M-V's.", "its_parts_kJ_per_mol": {"ωB97M-V electronic energy": 110.0, "spin–orbit shift": 0.0, "PBE0-D3(BJ) zero-point energy": -13.0, "heating to 298 K": 2.5}, "PBE0-D3(BJ)_entropy_at_298_K_J_per_mol_K": 194, "ωB97M-V_Gibbs_energy_at_1_bar_kJ_per_mol": {"298 K": 42, "500 K": 0, "700 K": -41}, "D3(BJ)_dispersion's_part_of_PBE0's_value_kJ_per_mol": 13.2}, "ceilings_on_the_rate": {"method": "A rough ceiling, as no path was searched: the equilibrium constant, times the rate at which the two products would rejoin if every collision of hard spheres 5 Å across did so, and at most kT/h. A barrier to rejoining, a change of spin or the need to line up makes the real rate lower, perhaps by powers of ten. It's the forward rate alone, in the high-pressure limit, so a small molecule at a reactor's pressure can be far slower, and a surface far faster. The rates aren't checked against measurements, and an error of 10 kJ/mol changes one 8-fold at 300 °C. The methods share their entropies, whose error can be tenfold too, and isn't in the spread.", "200 °C": {"log10_of_the_rate_per_s": {"ωB97M-V": 8.8, "PBE0-D3(BJ)": 7.4, "r²SCAN-D4": 6.8, "ωB97M(2)": 8.1, "CCSD(T)": 7.6}, "spread_across_methods_in_powers_of_ten": 2.0, "in_ωB97M-V": {"set_by": "the products' parting", "ΔH_kJ_per_mol": 99, "log10_of_the_prefactor_of_exp(−ΔH/RT)_per_s": 19.7}}, "300 °C": {"log10_of_the_rate_per_s": {"ωB97M-V": 10.7, "PBE0-D3(BJ)": 9.5, "r²SCAN-D4": 9.1, "ωB97M(2)": 10.2, "CCSD(T)": 9.8}, "spread_across_methods_in_powers_of_ten": 1.6, "in_ωB97M-V": {"set_by": "the products' parting", "ΔH_kJ_per_mol": 98, "log10_of_the_prefactor_of_exp(−ΔH/RT)_per_s": 19.6}}, "400 °C": {"log10_of_the_rate_per_s": {"ωB97M-V": 12.1, "PBE0-D3(BJ)": 11.1, "r²SCAN-D4": 10.7, "ωB97M(2)": 11.6, "CCSD(T)": 11.3}, "spread_across_methods_in_powers_of_ten": 1.4, "in_ωB97M-V": {"set_by": "the products' parting", "ΔH_kJ_per_mol": 97, "log10_of_the_prefactor_of_exp(−ΔH/RT)_per_s": 19.6}}}, "species": [{"species": "[GaH2Et]2", "name": "ethyldihydridogallium dimer", "formula": "C4H14Ga2", "spin": "singlet", "starts_relaxed": {"by the learned potential": 64, "by DFT, until clearly higher": 3}, "in_PBE0-D3(BJ)": {"bonds_to_the_centre": [{"ligand": "H", "count": 2, "binds": "bridging", "distances_Å": {"Ga–H": [1.751, 1.752]}, "sum_of_those_bonds'_orders": 0.93, "ligand's_intrinsic_charge_e": -0.13}, {"ligand": "H", "count": 2, "distances_Å": {"Ga–H": 1.546}, "bond_order": 0.94, "relaxed_force_constant_N_per_m": 233, "ligand's_intrinsic_charge_e": -0.14}, {"ligand": "Et", "count": 2, "distances_Å": {"Ga–C": 1.958}, "bond_order": 0.92, "relaxed_force_constant_N_per_m": 232, "ligand's_intrinsic_charge_e": -0.24}], "angles_degrees": {"C–Ga–H": [109, 130], "H–Ga–H": [84, 107]}, "distance_between_the_centres_Å": 2.595, "bond_order_between_the_centres": 0.38, "centre's_charge_e": {"intrinsic": 0.51, "Bader": 1.2}, "dipole_moment_D": 0.0, "highest_filled_level_eV": -7.54, "orbital_gap_eV": 6.97, "zero_point_energy_kJ_per_mol": 419.1, "entropy_at_298_K_J_per_mol_K": 433, "strongest_harmonic_infrared_bands_[cm⁻¹,km/mol]": [[556, 160], [758, 220], [1238, 156], [1307, 860], [2008, 346]], "atoms_Å": "Ga 0.000 0.000 0.000; H -1.393 -0.092 1.057; H 1.258 0.050 0.897; C -1.745 -0.869 -2.204; C -0.351 -1.044 -1.619; H -1.942 0.172 -2.470; H -2.519 -1.165 -1.493; H -1.883 -1.469 -3.107; H -0.162 -2.093 -1.373; H 0.415 -0.767 -2.351; Ga -1.912 1.562 0.800; H -0.519 1.653 -0.259; H -3.170 1.515 -0.097; C -0.167 2.409 3.011; C -1.557 2.601 2.421; H 0.017 1.366 3.277; H 0.614 2.698 2.304; H -0.027 3.007 3.915; H -1.733 3.652 2.174; H -2.328 2.332 3.149"}}, {"species": "GaH2Et", "name": "ethyldihydridogallium", "formula": "C2H7Ga", "spin": "singlet", "starts_relaxed": {"by the learned potential": 24, "by DFT, until clearly higher": 2}, "in_PBE0-D3(BJ)": {"bonds_to_the_centre": [{"ligand": "H", "count": 2, "distances_Å": {"Ga–H": 1.56}, "bond_order": 0.94, "relaxed_force_constant_N_per_m": 220, "ligand's_intrinsic_charge_e": -0.16}, {"ligand": "Et", "count": 1, "distances_Å": {"Ga–C": 1.962}, "bond_order": 0.9, "relaxed_force_constant_N_per_m": 228, "ligand's_intrinsic_charge_e": -0.28}], "angles_degrees": {"C–Ga–H": [120], "H–Ga–H": [119]}, "centre's_charge_e": {"intrinsic": 0.61, "Bader": 1.21}, "dipole_moment_D": 0.79, "highest_filled_level_eV": -7.52, "orbital_gap_eV": 6.13, "zero_point_energy_kJ_per_mol": 203.1, "entropy_at_298_K_J_per_mol_K": 313, "strongest_harmonic_infrared_bands_[cm⁻¹,km/mol]": [[567, 43], [679, 91], [764, 170], [1953, 438], [3033, 59]], "atoms_Å": "Ga 0.000 0.000 0.000; H -0.274 -0.718 -1.358; H -1.100 0.929 0.605; C 1.879 0.517 2.231; C 1.704 -0.265 0.935; H 1.819 1.595 2.061; H 1.103 0.269 2.959; H 2.844 0.316 2.703; H 1.802 -1.342 1.114; H 2.502 -0.028 0.223"}}], "notes_on_the_results": {"remarks": ["The dimer is bridged by 2 H."]}, "run_times": ["search over shapes, conformers and spins, with the learned potential OrbMol-v2, 2 runs (10 to 20 atoms): 24 to 112 s each on 4 vCPUs (Intel Xeon).", "PBE0-D3(BJ) relaxations and vibrations, in the DFT code (20 atoms): 266 s on 8 vCPUs (AMD EPYC).", "single points in four functionals, with PBE0's charges and bond orders, in the DFT code (20 atoms): 140 s on 8 vCPUs (AMD EPYC).", "PBE0-D3(BJ) relaxations and vibrations, in the DFT code (10 atoms): 97 s on 4 vCPUs (AMD EPYC).", "single points in four functionals, with PBE0's charges and bond orders, in the DFT code (10 atoms): 53 s on 4 vCPUs (AMD EPYC).", "CCSD(T) in a triple-zeta basis, and MP2 in a quadruple-zeta one, in the DFT code (20 atoms): 436 s on 16 vCPUs (AMD EPYC).", "CCSD(T) in a triple-zeta basis, and MP2 in a quadruple-zeta one, in the DFT code (10 atoms): 27 s on 8 vCPUs (AMD EPYC)."]}